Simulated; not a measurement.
{"formula": "Y6Sn2BiSe3", "space_group": "C2/m", "property": "optical response and colour of a metal", "method": {"name": "r²SCAN+rVV10", "program": "dft", "known_error": "In our tests on 21 metals, its reflectance near 633 nm missed the measured one by 4 percentage points in the median, but by 19 to 28 in copper, TiN and AuAl₂, and in an earlier test by 38 in VN."}, "notes": ["The spectrum is that of independent particles, without local fields or spin–orbit coupling. The free electrons' damping isn't calculated, but taken as 0.1 eV. The transitions between bands are smeared by 0.1 eV, and their lifetimes, which would smooth peaks and dips, are left out.", "A reflectance is a flat surface's at normal incidence, and the colour is that of its mirror reflection in daylight. They and ε are means over polarisations. The film is free-standing and has that mean ε, and the sunlight is AM1.5G. The sphere is far smaller than the wavelength, and a value for a range is a mean over photon energy.", "The lowest plasmon is taken as the first energy at which ε₁ rises through zero with an ε₂ under 2, or under 5 if that zero is sharp. The strongest peak of energy loss can lie far higher. Over 8 eV ε₁ often grazes zero, so the plasmon can be many eV wide, and another zero could have counted. Its energy hasn't been tested against measurement."], "values": {"unscreened_plasma_energy_of_free_electrons_eV": 3.14, "least_unscreened_plasma_energy_over_polarisations_eV": 3.05, "polarisation_of_plasmon_and_onset": "none, as they are those of the mean ε", "lowest_plasmon_eV": 15.25, "interband_onset_eV": null, "reflectance_percent": {"450 nm": 38, "550 nm": 38, "633 nm": 37, "650 nm": 37}, "permittivity_at_633_nm": {"ε1": 6.9, "ε2": 11}, "interband_ε2": {"0.5 eV": 3.4, "0.75 eV": 8.6, "1 eV": 11, "1.25 eV": 10, "1.5 eV": 10, "2 eV": 11, "3 eV": 9.5, "5 eV": 8.4}, "colour_CIELAB": {"L*": 68, "a*": 0, "b*": 0, "C*": 0}, "sunlight_absorbed_by_an_opaque_piece_percent": 61, "daylight_through_a_10_nm_film_percent": 38, "width_of_hyperbolic_range_eV": 0.0, "absorption_of_a_small_sphere_in_water_um2_per_um3": {"400 to 700 nm": 15, "700 to 1350 nm": 7.2}, "mean_interband_ε2_from_800_to_2500_nm": 9.1}, "structure": {"cell": {"a": 18.509, "b": 4.254, "c": 8.491, "beta": 102.83}, "sites": [["Y", "4i", 0.1662, 0, 0.5858], ["Y", "4i", 0.1705, 0, 0.085], ["Y", "4i", 0.4991, 0, 0.7401], ["Sn", "4i", 0.3333, 0, 0.6665], ["Bi", "2a", 0, 0, 0], ["Se", "2c", 0, 0, 0.5], ["Se", "4i", 0.335, 0, 0.1661]], "relaxed_in": "r²SCAN+rVV10", "starting_structure": "a calculated one from the Alexandria database"}, "ground_state": {"method": "r²SCAN+rVV10", "program": "dft", "energy_above_hull_meV_per_atom": 32, "magnetic_order": "none"}, "notes_on_the_results": {"notes": ["The free electrons' plasma energy is 3.14 eV (3.2 along b, 3.2 at 44° from c and 3.0 at 31° from a). The mean ε₁ first rises through zero at 0.70 eV, but with an ε₂ of 10 that is too damped to count as a plasmon. The lowest zero that is sharp, or has little loss, is the plasmon at 15.25 eV.", "Up to 8 eV, the mean ε₂ of the transitions between bands has local peaks of 11 at 2.1 eV and 8.5 at 4.9 eV. It is already over 1 at 0.3 eV, the lowest energy that is looked at, so no onset is given. A clear window, in which it stays under 1 just above the plasmon, is looked for only where the plasmon lies under 5 eV.", "At 633 nm, by axis, ε is 6.3 + 9.6i along b, 6.9 + 14i at 13° from a and 7.7 + 9.3i at 25° from c. Depending on the polarisation, the reflectance runs from 33 to 44%, a contrast of 11 points.", "Between 0.5 and 5 eV, a small sphere of it in water absorbs with its most prominent peak at 0.68 eV, where its cross-section for each volume is 8.6 μm² per μm³ and ε is −3.2 + 4.6i for the polarisation that absorbs most. By 5 eV that cross-section has risen further, to 48. The sphere's plasmon needs ε₁ near −3.5 and a small ε₂.", "From 5.82 eV to 6.72 eV, ε₁ is negative for one polarisation and positive for another, and that is the widest of several such stretches. But to count as hyperbolic it has to be larger in size than ε₂ in both, and no such range is 0.05 eV wide. Within that stretch it comes nearest at 6.34 eV, where ε is −1.1 + 6.8i along b and 1.1 + 6.8i at 38° from c."]}, "run_times": {"this_property": ["r²SCAN+rVV10 single point with independent-particle optics (12 atoms, 200 k-points, 100-point k-mesh for the optics, 200 bands, k·p interpolation between the k-points): 76 s on 16 vCPUs (AMD EPYC)."]}}